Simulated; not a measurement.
{"formula": "AuInS2", "space_group": "R-3m", "property": "dielectric response", "method": {"name": "r²SCAN perturbation theory, at 0 K", "program": "dft", "known_error": "In our tests against measurements, in r²SCAN, electronic permittivities over 5, in transition metals' compounds, were typically 16% too high (12 crystals), and static ones under 20 in those compounds were 13% off (10, mostly measured at room temperature)."}, "notes": ["In our tests on crystals that have gaps under 1.5 eV and no Pb or Bi, the electronic permittivity was up to 40% off.", "The indices and the reflectance, at normal incidence, hold well below the gap and above the vibrations, and the polarisability is by Clausius and Mossotti's relation. A single permittivity is a mean over directions, and the single index and the reflectance follow from the mean electronic permittivity. The principal indices are listed lowest first, and the birefringence is their spread.", "Tensors have x along a and y in the plane of a and b, and a Born tensor is that of the atom at its site's listed position, with a row for each direction of the field.", "The listed frequencies are harmonic, at Γ and transverse, with each degenerate set given once. Stability away from Γ wasn't calculated.", "The values leave out spin–orbit coupling.", "The remaining notes are on the crystal's structure and ground state.", "The gap in r²SCAN is typically 20 to 30% too narrow, by our tests."], "caution": "Some of these results are doubtful; see the notes after them.", "structure": {"cell": {"a": 3.882, "c": 21.91}, "sites": [["Au", "3a", 0, 0, 0], ["In", "3b", 0, 0, 0.5], ["S", "6c", 0, 0, 0.1042]], "relaxed_in": "r²SCAN", "starting_structure": "a calculated one from the Open Quantum Materials Database"}, "values": {"static_permittivity": 10.8, "electronic_permittivity": 6.89, "ionic_permittivity": 3.88, "refractive_index": 2.63, "principal_refractive_indices": [2.481, 2.481, 2.892], "birefringence": 0.41, "reflectance_below_the_gap": 0.201, "electronic_polarisability_Å3_per_formula_unit": 15.1, "static_permittivity_tensor": [[11.2, 0, 0], [0, 11.2, 0], [0, 0, 9.96]], "electronic_permittivity_tensor": [[6.16, 0, 0], [0, 6.16, 0], [0, 0, 8.36]], "born_charges_e": [{"site": "Au", "mean": 0.08, "tensor": [[-0.15, 0, 0], [0, -0.15, 0], [0, 0, 0.55]]}, {"site": "In", "mean": 3.54, "tensor": [[3.87, 0, 0], [0, 3.87, 0], [0, 0, 2.88]]}, {"site": "S", "mean": -1.81, "tensor": [[-1.86, 0, 0], [0, -1.86, 0], [0, 0, -1.72]]}], "infrared_active_frequencies_cm-1": [66, 164, 232, 373], "permittivity_that_each_adds": [1.22, 0.27, 2.13, 0.27], "other_optical_frequencies_cm-1": [184, 419], "highest_polar_longitudinal_frequency_cm-1": 391}, "ground_state": {"method": "r²SCAN", "program": "dft", "energy_above_hull_meV_per_atom": 0, "magnetic_order": "none"}, "notes_on_the_results": {"notes": ["The k-mesh may be coarse for the vibrations. It wasn't refined further, since a small error in their forces would change the static permittivity by under 4%.", "The least direct gap is only 1.49 eV in r²SCAN, whose gaps are usually too narrow, so the electronic permittivity and the figures that grow with it may be too large. In our tests r²SCAN's ε∞ was 7% above measurement in GaAs, but 29% in Cu₂O, whose band edge has d states.", "Of the 3.88 that the ions add to the mean permittivity, 2.13 comes from the vibration at 232 cm⁻¹ (kinetic energy 75% S and 23% In) and 1.22 from that at 66 cm⁻¹ (46% In and 46% Au). The polar vibrations' mean frequency, weighted by what each adds and taken over inverse squares, is 108 cm⁻¹.", "The lowest optical vibration's kinetic energy is 46% In and 46% Au, and the highest one's 100% S.", "The structure's symmetry forbids piezoelectricity."]}, "run_times": {"this_property": ["r²SCAN DFPT Γ-point phonons, permittivity and Born charges with their ground state (4 atoms, 256 k-points, further k-points of its own for the field's response): 17 s on 16 vCPUs (AMD EPYC)."]}}